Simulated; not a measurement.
{"formula": "NaNiPS4", "space_group": "I4/mcm", "property": "Bader charges", "method": {"name": "r²SCAN, with Bader's analysis of the density", "program": "our DFT code", "known_error": "In our tests on over 100 crystals, our DFT code's and VASP's mean charges of an element differed by 0.01 e in the median, and by about 0.3 e at most, in perchlorates, where our DFT code's match a calculation with all the electrons."}, "notes": ["A Bader charge is not an oxidation state: in a salt it's usually smaller, and in an alloy it also counts how the atoms share the space.", "Our own script averages the atoms' charges, and gives any maximum of the density on a bond between two like atoms of a non-metal or metalloid to those atoms."], "structure": {"cell": {"a": 7.324, "c": 11.822}, "sites": [["Na", "4a", 0, 0, 0.25], ["Ni", "4d", 0, 0.5, 0], ["P", "4b", 0, 0.5, 0.25], ["S", "16l", 0.1474, 0.6474, 0.1346]], "relaxed_in": "r²SCAN", "starting_structure": "a calculated one, made by putting other elements into a structure from the Materials Project or the Crystallography Open Database and relaxing it with the learned potential PET-OMat"}, "values": {"mean_charges_e": {"Na": 0.89, "Ni": 0.6, "P": 1.52, "S": -0.75}, "mean_basin_volumes_Å3": {"Na": 10.4, "Ni": 15.0, "P": 10.2, "S": 29.4}}, "ground_state": {"method": "r²SCAN", "program": "our DFT code", "energy_above_hull_meV_per_atom": 15, "magnetic_order": "none"}, "notes_on_the_results": {"notes": ["The basins leave out 3% of the cell, where the density is under 0.001 electrons per bohr³.", "The remaining notes are on the crystal's structure and ground state.", "At its size, the gap in r²SCAN is typically 20 to 40% too narrow, by our tests, and can be under half the real one."]}, "run_times": {"this_property": ["Our DFT code, r²SCAN single point with Bader charges (14 atoms, 5×5×5 k-mesh): 30 s on 4 vCPUs (AMD EPYC)."]}}